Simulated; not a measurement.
{"formula": "K3Sb", "space_group": "Fm-3m", "property": "point defect", "of": {"defect": "Sr on K's site", "site": ["K", "8c", 0.25, 0.25, 0.25]}, "method": {"name": "DD-RSH-CAM supercell at one k-point, with the atoms held where r²SCAN+rVV10 left them after a search in PBEsol, and corrected for its size", "program": "VASP 6.6.1, with our DFT code for the band gap and the permittivities, and pydefect 0.10.1 for the correction", "known_error": "Seventeen donors' levels were 0.19 eV from measured ones on average, but the six deeper than 0.1 eV were 0.4 off and the worst 1.7."}, "notes": ["Charges from +1 to −1 were calculated, in a supercell of 48 atoms whose images lie 11.9 Å apart. There, at one mean-value k-point, away from Γ, VASP relaxed eleven defect structures with PBEsol, and then, with r²SCAN+rVV10, the best at each charge that the defect held. A relaxation stops, often at its first step in the second functional, once it is predicted to gain under 4 meV more in the first or 8 meV in the second, and that gain is counted. One that runs out of steps may have up to 50 meV left. The size correction (after Kumagai and Oba) uses a static permittivity of 14.3. Of two sites it is on the one that is lowest at a charge of +1, by 0.64 eV in PBEsol. Its other charges were started only there, and on another site its levels may differ.", "Only the nearest neighbours are listed, so longer bonds may be left out.", "A shallow level's depth isn't the hybrid's own, since the model takes its mass and permittivity from the study in r²SCAN.", "The remaining notes are on the crystal's structure and ground state.", "The gap in r²SCAN+rVV10 is typically 20 to 30% too narrow, by our tests.", "With spin–orbit coupling a gap in r²SCAN+rVV10 is usually too narrow, so it needn't be nearer the real one than the gap without."], "caution": "Some of these results are doubtful; see the notes after them.", "values": {"host_band_gap_eV": 1.84, "stable_charges": [1, 0], "transition_levels": [{"charges": "+1/0", "above_valence_band_eV": 1.82, "below_conduction_band_eV": 0.01, "kind": "shallow donor"}]}, "structure": {"cell": {"a": 8.382}, "sites": [["K", "4a", 0, 0, 0], ["K", "8c", 0.25, 0.25, 0.25], ["Sb", "4b", 0.5, 0.5, 0.5]], "relaxed_in": "r²SCAN+rVV10", "starting_structure": "a measured one from the Crystallography Open Database"}, "ground_state": {"method": "r²SCAN+rVV10", "program": "our DFT code", "energy_above_hull_meV_per_atom": 0, "magnetic_order": "none"}, "notes_on_the_results": {"notes": ["VASP then ran DD-RSH-CAM on two of the defect's structures and on the perfect cell, with the atoms held. Those are the states that were stable in r²SCAN or might become so, and the hybrid hasn't tested any other charge. The valence-band top is the perfect cell's highest level, moved by r²SCAN's step from its k-point to the true top, and the gap of 1.8 eV is DD-RSH-CAM's by our DFT code. These values leave out spin–orbit coupling, which narrows the ground state's gap by 0.13 eV. DD-RSH-CAM's share of exact exchange falls from 100% at short range to 17% at long range, which is the inverse of the crystal's electronic permittivity, and is half way between at 0.4 Å.", "As the Fermi level rises through the gap, the defect's charge goes from +1 to 0. (+1/0) is shallow: no deeper state of its electron was found, and a hydrogen-like model with a calculated band mass of 0.18 free-electron masses binds it by roughly 0.012 eV. No negative state was found to be stable in the gap.", "Counting from the valence-band top, the study from r²SCAN+rVV10's energies, in HSE06's gap of 1.5 eV, has (+1/0) shallow, about 0.012 eV from the conduction-band bottom by a hydrogen-like model.", "At a charge of +1, it has 4 Sb at 3.41 Å and 10 K at 3.70 to 4.27 Å, where K had 10 K at 3.63 to 4.19 Å and 4 Sb at 3.63 Å.", "In DD-RSH-CAM some of the charge is in a band at a charge of 0, so that state is left out.", "At a charge of −1 the extra electrons spread widely from each of the search's usual starting structures that settled in PBEsol, whose conduction band lies too low. So four distorted starting structures were relaxed again at a k-point where that band lies 0.58 eV higher. None gave a settled structure with those electrons localised in the gap. A DX centre isn't ruled out.", "These further numbers aren't settled. A state at a charge of 0 isn't counted, since some of the charge is in a band. If it is counted, then by DD-RSH-CAM's own states, at +1 and 0, (+1/0) lies 0.54 eV inside the conduction band. The energy of so spread an electron depends on the cell. At its one k-point, the perfect crystal's lowest empty level lies 0.93 eV above the conduction-band bottom, and the electron gains up to 0.26 eV by exchange with itself.", "Another form of this crystal is 1 meV per atom lower, so this one may be unstable to a distortion that this supercell can't hold."]}, "run_times": {"this_property": ["Our DFT code, r²SCAN DFPT permittivity and Born charges with their ground state (4 atoms, 6×6×6 k-mesh, further k-points of its own for the field's response): 18 s on 4 vCPUs (AMD EPYC).", "Our DFT code, RPA@r²SCAN dielectric matrix at one q-point with its ground state (4 atoms, 4 k-points, 1,322 empty bands, 150 eV screening cutoff): 14 s on 16 vCPUs (Intel Xeon).", "Our DFT code, DD-RSH-CAM single point (4 atoms, 5×5×5 k-mesh): 18 s on 16 vCPUs (Intel Xeon).", "Our DFT code, r²SCAN single point, 2 runs (4 atoms): 6 s (4×4×4 k-mesh) and 6 s (7×7×7 k-mesh) on 4 vCPUs (AMD EPYC).", "Our DFT code, r²SCAN single point with band energies, 2 runs (4 atoms, 4×4×4 k-mesh): 5 s (bands at 2 k-points) and 7 s (bands at 32 k-points) on 4 vCPUs (AMD EPYC).", "Our DFT code, HSE06 single point (4 atoms, 5×5×5 k-mesh): 11 s on 16 vCPUs (AMD EPYC).", "Our DFT code, r²SCAN single point with band energies (4 atoms, 5×5×5 k-mesh, bands at 4 k-points): 5 s on 4 vCPUs (AMD EPYC).", "Our DFT code, r²SCAN DFPT Γ-point phonons, permittivity and Born charges with their ground state (4 atoms, 6×6×6 k-mesh, further k-points of its own for the field's response): 28 s on 4 vCPUs (AMD EPYC).", "pydefect, finite-size charge corrections, 11 runs: 2 to 3 s each on 4 vCPUs, summing to 26 s.", "Its runs, timed or not, include those on the perfect crystal, and the semilocal search for the defect's structures."]}}